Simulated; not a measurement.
{"formula": "YPt2GaSi", "space_group": "P4/nmm", "property": "optical response and colour of a metal", "method": {"name": "r²SCAN", "program": "dft", "known_error": "In our tests on 21 metals, its reflectance near 633 nm missed the measured one by 4 percentage points in the median, but by 19 to 28 in copper, TiN and AuAl₂, and in an earlier test by 38 in VN."}, "notes": ["The spectrum is that of independent particles, without local fields or spin–orbit coupling. The free electrons' damping isn't calculated, but taken as 0.1 eV. The transitions between bands are smeared by 0.1 eV, and their lifetimes, which would smooth peaks and dips, are left out.", "A reflectance is a flat surface's at normal incidence, and the colour is that of its mirror reflection in daylight. They and ε are means over polarisations. The film is free-standing and has that mean ε, and the sunlight is AM1.5G. The sphere is far smaller than the wavelength, and a value for a range is a mean over photon energy.", "The lowest plasmon is taken as the first energy at which ε₁ rises through zero with an ε₂ under 2, or under 5 if that zero is sharp. The strongest peak of energy loss can lie far higher. Over 8 eV ε₁ often grazes zero, so the plasmon can be many eV wide, and another zero could have counted. Its energy hasn't been tested against measurement."], "structure": {"origin_choice": 2, "cell": {"a": 4.156, "c": 10.243}, "sites": [["Y", "2c", 0.25, 0.25, 0.2503], ["Pt", "2a", 0.75, 0.25, 0], ["Pt", "2c", 0.25, 0.25, 0.6447], ["Ga", "2b", 0.75, 0.25, 0.5], ["Si", "2c", 0.25, 0.25, 0.8711]], "relaxed_in": "r²SCAN", "starting_structure": "a calculated one from the Open Quantum Materials Database"}, "values": {"unscreened_plasma_energy_of_free_electrons_eV": 4.98, "least_unscreened_plasma_energy_over_polarisations_eV": 3.5, "polarisation_of_plasmon_and_onset": "across c", "lowest_plasmon_eV": 15.6, "interband_onset_eV": null, "reflectance_percent": {"450 nm": 41, "550 nm": 48, "633 nm": 56, "650 nm": 59}, "permittivity_at_633_nm": {"ε1": -5.9, "ε2": 10}, "interband_ε2": {"0.5 eV": 84, "0.75 eV": 48, "1 eV": 29, "1.25 eV": 18, "1.5 eV": 14, "2 eV": 9.3, "3 eV": 7.5, "5 eV": 8.5}, "plasmonic_quality_−ε1/ε2_at_633_nm": 0.58, "colour_CIELAB": {"L*": 75, "a*": 2, "b*": 8, "C*": 8}, "sunlight_absorbed_by_an_opaque_piece_percent": 39, "daylight_through_a_10_nm_film_percent": 41, "width_of_hyperbolic_range_eV": 0.0, "absorption_of_a_small_sphere_in_water_um2_per_um3": {"400 to 700 nm": 24, "700 to 1350 nm": 6.9}, "mean_interband_ε2_from_800_to_2500_nm": 35}, "ground_state": {"method": "r²SCAN", "program": "dft", "energy_above_hull_meV_per_atom": 0, "magnetic_order": "none"}, "notes_on_the_results": {"notes": ["The free electrons' plasma energy is 4.98 eV (5.6 across c and 3.5 along c). The plasmon is given for light polarised across c, where the crystal conducts best. That polarisation's ε₁ first rises through zero at 2.08 eV, but with an ε₂ of 9.4 that is too damped to count as a plasmon. The lowest zero that is sharp, or has little loss, is the plasmon at 15.60 eV.", "Up to 8 eV, the mean ε₂ of the transitions between bands has a local peak of 11 at 4.4 eV. For light polarised across c, the ε₂ of the transitions between bands is already over 1 at 0.3 eV, the lowest energy that is looked at, so no onset is given. A clear window, in which it stays under 1 just above the plasmon, is looked for only where the plasmon lies under 5 eV.", "At 633 nm, by axis, ε is −2.6 + 9.8i across c and −13 + 11i along c. Depending on the polarisation, it reflects 48% across c and 72% along c, a contrast of 24 points.", "Between 0.5 and 5 eV, a small sphere of it in water absorbs with its most prominent peak at 2.76 eV, where its cross-section for each volume is 32 μm² per μm³ and ε is −0.04 + 5.1i for the polarisation that absorbs most. By 5 eV that cross-section has risen further, to 53. The sphere's plasmon needs ε₁ near −3.5 and a small ε₂.", "From 4.99 eV to 7.07 eV, ε₁ is negative for one polarisation and positive for another, and that is the widest of several such stretches. But to count as hyperbolic it has to be larger in size than ε₂ in both, and no such range is 0.05 eV wide. Within that stretch it comes nearest at 6.25 eV, where ε is 1.2 + 5.9i across c and −1.1 + 5.0i along c."]}, "run_times": {"this_property": ["r²SCAN single point with independent-particle optics (10 atoms, 384 k-points, 192-point k-mesh for the optics, 151 bands, k·p interpolation between the k-points): 74 s on 4 vCPUs (AMD EPYC)."]}}